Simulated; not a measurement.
{"formula": "Fe2PtCl8", "space_group": "C2/m", "property": "magnetic ground state among collinear orders", "method": {"name": "r²SCAN+U+rVV10 (U = 2.5 eV on Fe)", "program": "dft", "known_error": "On oxides and halides with a U in our tests, it told rightly whether a magnet has a net moment or is an antiferromagnet in 158 of 184, missed measured ordered moments by 0.3 μB on average, and gave an order to 10 of 11 that really have none. Its competing phases and elements may have used any of our builds. Put on one zero, their energies agreed within 0.13 meV per atom in nine of ten, but about one magnetic run in fifty ended in another state."}, "notes": ["The moments are spins alone, and a site's is that within a sphere whose radius is about 0.4 of its atom's shortest bond.", "A label such as Cl1 counts that element's sites, in the structure's order.", "The values with spin–orbit coupling rest on a further run, with no atom moved and the spins started along c. All the others leave it out.", "In our tests on five chlorides and bromides, the gap in r²SCAN with a U was up to 1.5 eV too narrow.", "With spin–orbit coupling a gap in r²SCAN+U+rVV10 is usually too narrow, so it needn't be nearer the real one than the gap without."], "caution": "Some of these results are doubtful; see the notes after them.", "values": {"magnetic_order": "antiferromagnetic", "kind_of_order_is_decided_in_this_method": true, "net_moment_μB_per_formula_unit": 0.0, "site_moments_μB": {"Fe": [3.84, -3.84], "Cl1": [0.17, -0.17], "Cl2": [0.18, -0.18], "Cl3": [0.1, -0.1]}, "with_spin_orbit": {"sizes_of_spin_moments_μB": {"Fe": 3.84, "Cl": 0.14}}, "without_it_on_the_same_k_points": {"sizes_of_spin_moments_μB": {"Fe": 3.84, "Cl": 0.14}}, "list_of_orders": [{"order": "the ground state's order (spins opposed in all of the Fe–Fe pairs at 4.57 Å, none at 5.18 Å and none at 5.84 Å)", "energy_meV_per_magnetic_atom": -9.5}, {"order": "spins opposed in all of the Fe–Fe pairs at 4.57 Å, none at 5.18 Å and all at 5.84 Å", "energy_meV_per_magnetic_atom": -8.2}, {"order": "spins opposed in half of the Fe–Fe pairs at 4.57 Å, none at 5.18 Å and half at 5.84 Å", "energy_meV_per_magnetic_atom": -8.0}, {"order": "spins opposed in all of the Fe–Fe pairs at 4.57 Å, all at 5.18 Å and all at 5.84 Å", "energy_meV_per_magnetic_atom": -7.4}, {"order": "parallel spins", "energy_meV_per_magnetic_atom": 0}]}, "structure": {"cell": {"a": 12.664, "b": 6.719, "c": 6.808, "beta": 92.22}, "sites": [["Fe", "4i", 0.1745, 0, 0.3149], ["Pt", "2a", 0, 0, 0], ["Cl", "4i", 0.2122, 0, 0.6273], ["Cl", "4i", 0.3059, 0, 0.1261], ["Cl", "8j", 0.0484, 0.2382, 0.231]], "relaxed_in": "r²SCAN+U+rVV10 (U = 2.5 eV on Fe)", "starting_structure": "a calculated one from the Alexandria database"}, "ground_state": {"method": "r²SCAN+U+rVV10", "program": "dft", "energy_above_hull_meV_per_atom": 134}, "notes_on_the_results": {"notes": ["By their coarse meshes of k-points, the list's energies can be several meV off.", "Spins are opposed in all of the Fe–Fe pairs at 4.57 Å and in none at 5.17 Å.", "This is the lowest state found from 18 collinear starts. The list's distances and energies, per Fe, are from rougher runs with fewer k-points, on the structure relaxed from parallel spins. With the two compared states relaxed and with the full k-points, this state lies 10.0 meV per Fe below parallel spins. The list leaves out further states, from −7.0 up."]}}